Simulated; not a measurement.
{"material": "amorphous C₄₆N₃₀Si₁₆B₈ at 2.898 g/cm³", "nominal_atomic_percent": {"B": 8.0, "C": 46.0, "N": 30.0, "Si": 16.0}, "how_its_cells_were_made": "Learned potentials (NEPs) cooled 6 melts of about 100 atoms (starting temperature 4300 to 4600 K) at 9.3 to 41 K/ps, at the stated density. Of several coolings of each, the amorphous one of lowest energy was annealed by the learned potential PET-MAD. The amorphous ones were 3 from NEP89. VASP, in r²SCAN+rVV10 without spin, then relaxed each glass's atoms at 0 K. Springs hindered gas molecules from forming while it was hot. The density is an input. So fast a quench leaves far more dangling bonds than a real film has, and the composition may really crystallise or unmix.", "caution": "Some of these results are doubtful; see the notes after them.", "cell": "Number 1 of 3. One cell's values scatter about the glass's.", "atoms_in_the_cell": {"B": 8, "C": 46, "N": 30, "Si": 16}, "structure": {"method": "A learned potential's quench, last relaxed in r²SCAN+rVV10 by our DFT code.", "cubic_cell_side_angstrom": 9.526, "positions_angstrom": {"B": [[0.65, 2.0, 7.74], [0.03, 8.12, 5.67], [5.85, 0.81, 5.71], [5.8, 4.81, 3.96], [4.12, 8.15, 2.43], [4.4, 4.35, 9.03], [5.94, 2.09, 0.67], [5.48, 5.78, 1.49]], "C": [[0.2, 6.56, 7.69], [7.64, 7.92, 7.27], [0.91, 4.17, 1.42], [7.57, 8.23, 8.59], [1.05, 2.81, 1.69], [6.24, 8.13, 9.19], [9.05, 5.64, 8.32], [5.72, 1.46, 7.16], [6.39, 8.65, 3.93], [0.76, 8.27, 9.16], [7.74, 1.1, 3.17], [4.28, 6.66, 6.38], [6.29, 8.97, 5.34], [0.54, 8.63, 2.87], [2.66, 7.24, 8.03], [0.49, 2.76, 4.06], [5.05, 7.86, 8.36], [8.51, 9.1, 1.02], [6.91, 6.62, 5.48], [9.26, 7.58, 3.01], [1.76, 9.01, 0.33], [4.08, 0.29, 0.84], [1.27, 7.34, 8.3], [8.8, 7.23, 6.73], [1.67, 1.78, 0.98], [3.15, 8.87, 0.16], [3.66, 7.98, 8.74], [5.94, 6.32, 4.41], [4.75, 1.13, 8.16], [3.07, 6.43, 6.99], [5.43, 7.35, 1.99], [8.81, 8.49, 9.38], [7.26, 8.9, 1.64], [7.07, 9.39, 2.94], [6.27, 8.12, 1.06], [8.92, 1.28, 2.59], [1.23, 0.53, 1.12], [0.21, 2.38, 2.8], [4.59, 5.94, 5.12], [6.49, 7.78, 6.32], [5.95, 7.42, 3.42], [5.23, 7.46, 7.04], [1.88, 5.1, 0.92], [4.97, 1.05, 0.08], [8.18, 6.28, 5.77], [0.05, 0.14, 1.89]], "N": [[9.14, 2.53, 5.16], [3.27, 2.61, 3.12], [7.16, 4.02, 3.84], [2.74, 2.82, 5.73], [1.18, 0.92, 6.9], [2.93, 0.3, 4.73], [4.1, 0.1, 2.23], [6.8, 2.88, 9.4], [4.92, 4.46, 5.1], [9.04, 5.27, 5.32], [4.21, 3.99, 7.64], [3.68, 3.48, 0.4], [1.23, 7.48, 5.16], [5.3, 5.31, 9.52], [8.98, 9.26, 5.19], [3.17, 7.53, 3.23], [6.93, 5.37, 1.56], [2.54, 6.05, 0.89], [9.43, 4.85, 1.83], [5.65, 2.54, 2.02], [4.67, 5.0, 2.64], [3.45, 1.24, 7.84], [2.21, 5.41, 6.55], [8.44, 6.75, 3.25], [6.98, 3.58, 6.6], [8.27, 4.78, 8.61], [1.52, 3.11, 8.18], [5.41, 1.72, 4.58], [8.75, 1.74, 7.68], [2.05, 5.04, 3.94]], "Si": [[8.1, 3.84, 5.37], [3.48, 5.9, 3.64], [2.19, 3.35, 4.2], [5.27, 3.42, 6.4], [6.54, 2.38, 3.44], [2.72, 2.29, 9.14], [1.19, 5.79, 5.24], [6.89, 4.61, 0.09], [7.22, 2.36, 7.82], [8.11, 5.15, 2.67], [9.2, 1.06, 6.09], [2.6, 3.87, 7.06], [2.66, 1.18, 6.22], [4.01, 1.16, 3.63], [4.21, 3.44, 2.01], [1.98, 8.51, 4.02]]}}, "density": {"method": "It's an input.", "g_per_cm3": 2.9}, "pressure": {"method": "The static pressure at that density, in r²SCAN+rVV10 by our DFT code.", "known_error": "It was within 1.5 GPa of VASP's in 19 films. It depends on the quench, and isn't a prediction of a deposited film's stress.", "caution": "Some of these results are doubtful; see the notes after them.", "gpa": 12.6, "notes_on_the_results": {"caution": ["At this density the quenched network is strongly compressed, so the values below aren't those of a film that is free of stress."]}}, "thermal_conductivity": {"method": "Calculated by the harmonic theory of Allen and Feldman, in r²SCAN+rVV10 without spin, by our plane-wave PAW DFT code. That relaxed the cell's atoms again at its volume, to 0.003 eV/Å, and found its force constants by perturbation theory, at 500 eV and the k-point (¼, ¼, ¼). They were interpolated to 4×4×4 wavevectors. The long-ranged forces of the Born charges are left out in this cell, where the filled and empty levels at that k-point, which may be a defect's, lie within 0.5 eV, and the levels there are smeared by 0.05 eV. A mode's diffusivity sums its couplings to the others by the heat flux, and we gave that sum's delta function a Gaussian's standard deviation of 2.3 meV, which is four spacings of the lower half of the modes. The modes have Bose–Einstein statistics, and the structure is frozen at every temperature. Anharmonicity, the long free paths of sound waves, any electrons' heat and a film's interfaces are left out.", "known_error": "It failed its check, and can read far too low. For 17 films of silicon nitride, silicon and carbon at room temperature, it gave a median 0.7 of the measured value, and 0.4 to 1.0 for eight in ten. It told them apart no better than one constant does. Hydrogenated silicon came out at a third of the measured value, and a bulk diamond-like carbon at under a tenth. Three carbon films read 0.8 to 1.5 at room temperature, and 0.4 to 0.9 at 100 K.", "cautions": ["Some of these results are doubtful; see the notes after them."], "at_300_k_w_per_m_k": 1.52, "along_x_y_and_z_at_300_k_w_per_m_k": [1.71, 1.24, 1.61], "by_temperature_w_per_m_k": {"100 K": 0.448, "150 K": 0.785, "200 K": 1.08, "250 K": 1.33, "300 K": 1.52, "400 K": 1.8, "500 K": 1.98, "600 K": 2.09}, "notes_on_the_results": {"cautions": ["In this cell, halving or doubling the Gaussian changes the value at 100 K by 15%."]}}, "notes_on_the_results": {"caution": ["Some or all of this glass's cells have partly unmixed, into domains about as wide as a cell. So the values can depend on the cell's size, and needn't be a uniform glass's."], "remarks": ["3 of the 6 melts ended with crystallites or stacked layers, and are left out."]}, "run_times": ["r²SCAN+rVV10 relaxation, perturbation theory and Allen–Feldman sums in our DFT code (100 atoms): 362 s on 16 vCPUs (AMD EPYC)."]}